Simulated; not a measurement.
{"formula": "CuAl2", "space_group": "I4/mcm", "property": "dilute substitutional solute", "of": {"solute": "Se"}, "method": {"name": "r²SCAN supercell, relaxed in a fixed cell and corrected for its strain", "program": "dft", "known_error": "In pure non-magnetic metals, plain r²SCAN missed 22 measured heats of solution by 0.13 eV on average and up to 0.5, 32 changes of volume by 0.6 Å³ and up to 3.8, with transition metals' the worst, and 18 bindings with a vacancy by 0.07 eV and up to 0.2, and all three heats at saturation were 0.3 to 0.7 eV too high; no compound was checked."}, "notes": ["One atom of Se took the place of one of Al or Cu in a supercell of 48 atoms that repeats every 9.6 Å, and the atoms were relaxed in the fixed cell. Each of two unlike sites was calculated.", "No site between the atoms was calculated. Each relaxation kept its starting symmetry, so a lower form with less would have been missed. Zero-point motion and the entropy of vibrations are left out.", "In a compound the vacancy that binds most strongly may be a rare one, and the commonest may bind much less, or be repelled.", "The remaining notes are on the crystal's structure and ground state.", "A real form can lie above another if it is made at high pressure or temperature. DFT can also misrank two forms, as r²SCAN puts rutile above anatase, and hcp Co above bcc."], "structure": {"cell": {"a": 5.997, "c": 4.805}, "sites": [["Cu", "4a", 0, 0, 0.25], ["Al", "8h", 0.1594, 0.6594, 0]], "relaxed_in": "r²SCAN", "starting_structure": "a measured one from the Crystallography Open Database"}, "values": {"replaces": "Al", "heat_of_solution_from_its_element_eV": 0.75, "chemical_potential_of_the_replaced_atom_for_that_heat_from_its_element_eV": 0.0, "heat_of_solution_at_saturation_eV": 2.43, "change_of_volume_Å3_per_solute_atom": 5.5, "strongest_binding_with_a_neighbouring_vacancy_eV": 0.65, "that_vacancy_is_of": "Al"}, "ground_state": {"method": "r²SCAN", "program": "dft", "energy_above_hull_meV_per_atom": 52, "magnetic_order": "none"}, "notes_on_the_results": {"notes": ["Its heat of solution on Al is 0.75 eV, counted from trigonal Se (space group P3_121). That is for the growth of the host that favours the solute most, with a chemical potential, counted from the element at 0 K, of 0.00 eV for Al, in equilibrium with solid Cu₂Al₃ from the Materials Project. It would be 1.63 eV on Cu, in the growth that favours each. At saturation the heat on Al is 2.43 eV, with chemical potentials, counted from the elements at 0 K, of −1.68 eV for Se and 0.00 eV for Al, in equilibrium with solid Cu₂Al₃ from the Materials Project and solid Al₇Se₁₀ (structure by analogy). The higher that is, the less dissolves.", "Relaxing moves the nearest atoms: 4 Cu by 0.01 Å outwards on average; 3 Al by between 0.04 Å inwards and 0.10 Å outwards. By the cell's stress and the host's bulk modulus, each atom of Se would swell the crystal by 5.5 Å³, or 38% of a mean atom's volume. For the fixed cell's strain, 0.01 eV has been taken off its energy there. No moment was put on the solute.", "Its binding energy with a vacancy of Al at 3.07 Å is 0.65 eV, so they attract. There the Se moves 1.08 Å towards the empty site, which is 35% of the way. With other neighbours it is 0.65 eV for Al at 2.85 Å, 0.56 eV for Cu at 2.56 Å, 0.25 eV for Al at 3.19 Å and 0.19 eV for Al at 3.19 Å, and no more for the rest. Each is counted from the solute and the vacancy in cells of their own, with every cell corrected for its strain.", "The remaining notes are on the crystal's structure and ground state.", "The crystal lies 52 meV per atom above another structure of this formula, one from the Materials Project in space group Fm-3m."]}, "run_times": {"this_property": ["Choice of a supercell: 2 s on 16 vCPUs (Intel Xeon).", "r²SCAN single point, 3 runs (6 atoms, 12×12×12 k-mesh): 9 to 13 s each on 4 vCPUs, summing to 32 s.", "r²SCAN single point, 20 runs: from 26 s (47 atoms, 3×3×3 k-mesh, spin-polarised) to 2.8 min (47 atoms, 6×6×6 k-mesh) on 16 vCPUs (AMD EPYC), summing to 23 min.", "r²SCAN relaxation in a fixed cell, 20 runs (3×3×3 k-mesh): from 16 s (47 atoms, 5 steps) to 82 s (47 atoms, 9 steps) on 16 vCPUs, summing to 11 min.", "Together these used 9.3 vCPU-hours.", "Its runs, timed or not, include those on the perfect crystal, but not any shared ones behind its elements' energies and its competing phases."]}}